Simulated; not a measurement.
{"formula": "RbGdF4", "space_group": "P4/mmm", "property": "Bader charges", "method": {"name": "r²SCAN, with Bader's analysis of the density", "program": "our DFT code", "known_error": "In our tests on over 100 crystals, our DFT code's and VASP's mean charges of an element differed by 0.01 e in the median, and by about 0.3 e at most, in perchlorates, where our DFT code's match a calculation with all the electrons."}, "notes": ["A Bader charge is not an oxidation state: in a salt it's usually smaller, and in an alloy it also counts how the atoms share the space.", "Our own script averages the atoms' charges, and gives any maximum of the density on a bond between two like atoms of a non-metal or metalloid to those atoms.", "The remaining notes are on the crystal's structure and ground state.", "The gap of a halide in r²SCAN is typically 25 to 35% too narrow, by our tests.", "r²SCAN can choose the wrong magnetic order, or give one to a crystal that really has none."], "caution": "The crystal's structure or ground state is in some doubt; see the notes after the results.", "values": {"mean_charges_e": {"Rb": 0.91, "Gd": 2.37, "F": -0.82}, "mean_basin_volumes_Å3": {"Rb": 24.3, "Gd": 14.3, "F": 14.8}}, "structure": {"cell": {"a": 3.917, "c": 6.551}, "sites": [["Rb", "1a", 0, 0, 0], ["Gd", "1d", 0.5, 0.5, 0.5], ["F", "4i", 0, 0.5, 0.3046]], "relaxed_in": "r²SCAN", "starting_structure": "a calculated one, made by putting other elements into a structure from the Materials Project or the Crystallography Open Database and relaxing it with the learned potential PET-OMat"}, "ground_state": {"method": "r²SCAN", "program": "our DFT code", "energy_above_hull_meV_per_atom": 28, "magnetic_order": "ferromagnetic", "kind_of_order_is_decided_in_this_method": false}, "notes_on_the_results": {"notes": ["The basins leave out 3% of the cell, where the density is under 0.001 electrons per bohr³.", "The remaining notes are on the crystal's structure and ground state.", "The crystal lies 28 meV per atom above another structure of this formula, one built by analogy with a form of RbNdF₄, in space group Pnma.", "The magnetic order is undecided, since the lowest states are too close to rank with confidence."]}, "run_times": {"this_property": ["Our DFT code, r²SCAN single point with Bader charges (6 atoms, 392 k-points, spin-polarised): 35 s on 4 vCPUs (Intel Xeon)."]}}